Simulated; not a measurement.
{"material": "amorphous Ti₀.₆Zr₀.₄O₂ on InGaAs₂", "family": "amorphous insulators on silicon, germanium and other cubic channels", "design": {"channel": "InGaAs2", "host": "Ti", "guest": "Zr", "share": 0.4, "nitrogen": 0}, "what": "one cell of amorphous Ti₀.₆Zr₀.₄O₂", "formula": "Ti21Zr14O70", "method": "Quenched from the melt with the learned potential PET-MAD, which also gave the vibrations, and relaxed with its cell in r²SCAN (our DFT code). The gap with vibrations is from one snapshot, so its difference from the gap at rest is noisy. A gap is at Γ. It passes over one filled level for every 20 anions, and up to as many empty ones that are spread over fewer than ten atoms. The optical permittivity is from r²SCAN in VASP.", "check_against_measurements": {"summary": "This method failed its check, against internal photoemission from one group on 12 channels and photoemission from seven groups on silicon. Between channels, a change in the insulator's conduction edge over the channel's valence edge was 0.68 eV off (root mean square), where 0.5 was allowed and predicting no change gives 0.70. A change of insulator was 0.69 eV off for electrons, against 0.64, and 0.87 for holes, against 0.92. Without silica, both were about twice as far off as predicting no change. Against internal photoemission, the conduction edges of insulators other than silica lay 0.5 eV too low on silicon, on average, and 0.5 eV too high on germanium. Barriers for holes were 0.7 eV too high on average, and Al₂O₃'s and HfO₂'s on silicon 0.9 to 2.3 eV too high. Nine of the alloy channels weren't compared, SiGe among them. The channel's gap, which the barrier for electrons subtracts, is unchecked, as are the density, the permittivity and the bonds.", "properties": {}}, "caveats": ["By our own rule, a cell is partly crystallised if its cations' strongest Bragg peak is over half a perfect crystal's. Glassy ones have 0.15 to 0.4 of it, and some lie between.", "The hybrid's gaps of these glasses can miss those of real films by about 2 eV either way. Silica's is 9.9 eV against a measured 8.9 (Afanas'ev and Stesmans, 2000)."], "quench_ps": 14.1, "partly_crystallised": false, "density_g_cm3": 4.188, "optical_permittivity_zz": 4.67, "gap_ev": {"r2scan": 3.42, "hse06": 4.64, "dielectric_dependent_pbe0": 5.058, "dielectric_dependent_pbe0_with_vibrations": 4.829}, "cations": {"Ti": {"anions_around": 5.667, "median_bond_angstrom": 1.948}, "Zr": {"anions_around": 6.357, "median_bond_angstrom": 2.124}}, "largest_force_left_ev_angstrom": 0.022, "structure_from_learned_potential": {"lattice_angstrom": [[11.089, 0.0, 0.0], [0.0, 11.089, 0.0], [0.0, 0.0, 11.089]], "sites_fractional": [["O", 0.5888, 0.6828, 0.1843], ["Ti", 0.543, 0.2828, 0.4715], ["Ti", 0.068, 0.7598, 0.4289], ["O", 0.3955, 0.7144, 0.28], ["Ti", 0.7083, 0.3736, 0.7177], ["O", 0.3904, 0.4955, 0.2531], ["O", 0.5217, 0.1225, 0.1158], ["Ti", 0.5679, 0.4929, 0.9137], ["O", 0.5014, 0.0308, 0.6497], ["O", 0.8084, 0.5315, 0.2903], ["Ti", 0.807, 0.683, 0.4163], ["O", 0.2206, 0.436, 0.3833], ["O", 0.654, 0.3614, 0.8702], ["Ti", 0.9313, 0.8388, 0.1737], ["O", 0.9681, 0.6003, 0.4806], ["O", 0.3311, 0.2971, 0.1485], ["O", 0.2887, 0.9787, 0.5383], ["O", 0.9713, 0.6811, 0.7178], ["O", 0.7384, 0.8111, 0.3339], ["Ti", 0.9214, 0.5147, 0.6105], ["O", 0.8551, 0.2528, 0.3359], ["O", 0.9503, 0.7223, 0.2953], ["Ti", 0.6542, 0.7222, 0.0405], ["O", 0.0745, 0.1389, 0.0638], ["O", 0.9038, 0.8223, 0.5079], ["O", 0.7795, 0.2234, 0.6978], ["O", 0.1761, 0.1339, 0.4293], ["Zr", 0.328, 0.3604, 0.967], ["O", 0.2445, 0.3092, 0.5843], ["O", 0.242, 0.3486, 0.7992], ["O", 0.794, 0.4114, 0.5572], ["Zr", 0.5576, 0.7777, 0.3469], ["Zr", 0.1661, 0.6618, 0.6996], ["Zr", 0.8483, 0.2222, 0.5127], ["O", 0.0959, 0.9168, 0.3827], ["O", 0.6419, 0.6337, 0.4319], ["O", 0.1828, 0.6842, 0.8793], ["O", 0.4768, 0.9337, 0.4105], ["Zr", 0.4265, 0.872, 0.6107], ["O", 0.4362, 0.1948, 0.3788], ["Ti", 0.7777, 0.3631, 0.2495], ["O", 0.5053, 0.6578, 0.981], ["O", 0.802, 0.788, 0.8297], ["O", 0.8386, 0.4798, 0.7685], ["O", 0.6494, 0.8829, 0.0156], ["O", 0.0635, 0.7823, 0.1012], ["Zr", 0.5162, 0.2863, 0.1892], ["Ti", 0.1631, 0.6523, 0.044], ["O", 0.2757, 0.0242, 0.2492], ["O", 0.5891, 0.52, 0.7067], ["Zr", 0.1048, 0.0833, 0.2536], ["Ti", 0.1466, 0.2998, 0.4447], ["O", 0.6668, 0.1611, 0.5044], ["O", 0.4209, 0.9367, 0.9286], ["Zr", 0.0486, 0.0647, 0.865], ["Zr", 0.9367, 0.5723, 0.1661], ["O", 0.1146, 0.1343, 0.7], ["Ti", 0.019, 0.2895, 0.0315], ["O", 0.0143, 0.3247, 0.5445], ["O", 0.5001, 0.4185, 0.0476], ["Zr", 0.0981, 0.995, 0.5639], ["Zr", 0.3481, 0.5789, 0.417], ["O", 0.3004, 0.7543, 0.0643], ["O", 0.0173, 0.2613, 0.8653], ["O", 0.8922, 0.0235, 0.9398], ["Zr", 0.8754, 0.6246, 0.8712], ["Ti", 0.874, 0.8309, 0.666], ["O", 0.7777, 0.6648, 0.5996], ["O", 0.6198, 0.3466, 0.3412], ["Ti", 0.417, 0.6325, 0.1332], ["O", 0.6229, 0.0921, 0.8523], ["O", 0.3916, 0.1979, 0.9164], ["Ti", 0.1135, 0.3098, 0.7111], ["Ti", 0.2275, 0.4166, 0.2111], ["O", 0.4563, 0.7128, 0.5074], ["Ti", 0.4914, 0.0819, 0.9609], ["Ti", 0.6422, 0.103, 0.6698], ["Ti", 0.2945, 0.8393, 0.9062], ["O", 0.0019, 0.5776, 0.9868], ["O", 0.8311, 0.7247, 0.0854], ["O", 0.2921, 0.5325, 0.0613], ["O", 0.0727, 0.4833, 0.6934], ["Ti", 0.35, 0.045, 0.3915], ["O", 0.5459, 0.2875, 0.6509], ["O", 0.1519, 0.373, 0.0373], ["Zr", 0.3858, 0.4076, 0.6701], ["O", 0.9121, 0.3887, 0.1276], ["O", 0.4521, 0.4301, 0.4965], ["O", 0.4157, 0.4709, 0.8421], ["O", 0.1766, 0.9482, 0.9083], ["Ti", 0.6081, 0.65, 0.6065], ["O", 0.116, 0.2789, 0.2677], ["O", 0.5774, 0.7858, 0.6843], ["O", 0.2987, 0.5626, 0.6174], ["O", 0.9508, 0.0816, 0.5083], ["O", 0.1148, 0.5551, 0.1918], ["O", 0.1964, 0.6719, 0.4011], ["O", 0.7129, 0.5832, 0.9507], ["Zr", 0.7451, 0.9555, 0.8794], ["O", 0.9505, 0.993, 0.2076], ["O", 0.3152, 0.8015, 0.7385], ["O", 0.6877, 0.3048, 0.1318], ["O", 0.9904, 0.938, 0.7212], ["O", 0.1283, 0.7993, 0.5859], ["O", 0.7486, 0.9706, 0.6869]]}, "structure_after_r2scan": {"lattice_angstrom": [[11.454, 0.285, 0.046], [0.285, 10.667, 0.093], [0.046, 0.093, 11.048]], "sites_fractional": [["O", 0.5894, 0.6805, 0.175], ["Ti", 0.5413, 0.2812, 0.4694], ["Ti", 0.0585, 0.7648, 0.4175], ["O", 0.399, 0.7089, 0.2746], ["Ti", 0.7338, 0.3774, 0.7369], ["O", 0.3957, 0.4835, 0.2539], ["O", 0.5316, 0.124, 0.1208], ["Ti", 0.5654, 0.4956, 0.9015], ["O", 0.5029, 0.0195, 0.6464], ["O", 0.8121, 0.5414, 0.2911], ["Ti", 0.8069, 0.6977, 0.409], ["O", 0.2273, 0.4315, 0.382], ["O", 0.6566, 0.3552, 0.8802], ["Ti", 0.9271, 0.8693, 0.1316], ["O", 0.9722, 0.5984, 0.4768], ["O", 0.3369, 0.2894, 0.1463], ["O", 0.2883, 0.9771, 0.5369], ["O", 0.9667, 0.6788, 0.7223], ["O", 0.7245, 0.8222, 0.3308], ["Ti", 0.928, 0.5166, 0.6097], ["O", 0.8541, 0.257, 0.3388], ["O", 0.9434, 0.7403, 0.2845], ["Ti", 0.6478, 0.7243, 0.0294], ["O", 0.0669, 0.1341, 0.0692], ["O", 0.8974, 0.8292, 0.4998], ["O", 0.7776, 0.2148, 0.7036], ["O", 0.171, 0.139, 0.4332], ["Zr", 0.3319, 0.3574, 0.9647], ["O", 0.2344, 0.3046, 0.5864], ["O", 0.2409, 0.3409, 0.8044], ["O", 0.7971, 0.4165, 0.5683], ["Zr", 0.5553, 0.7714, 0.3416], ["Zr", 0.161, 0.6605, 0.7016], ["Zr", 0.8428, 0.2246, 0.5176], ["O", 0.0949, 0.926, 0.3853], ["O", 0.6518, 0.6329, 0.4315], ["O", 0.1868, 0.6795, 0.8794], ["O", 0.4711, 0.9309, 0.4073], ["Zr", 0.4242, 0.8626, 0.6083], ["O", 0.4381, 0.1977, 0.3778], ["Ti", 0.7758, 0.3715, 0.2483], ["O", 0.5022, 0.6666, 0.9712], ["O", 0.7929, 0.7864, 0.8236], ["O", 0.8585, 0.4675, 0.7819], ["O", 0.6476, 0.8952, 0.0012], ["O", 0.0635, 0.795, 0.092], ["Zr", 0.5197, 0.2981, 0.1899], ["Ti", 0.1614, 0.6525, 0.0442], ["O", 0.2731, 0.027, 0.2523], ["O", 0.6089, 0.5128, 0.7139], ["Zr", 0.1021, 0.0828, 0.2601], ["Ti", 0.1361, 0.3087, 0.4449], ["O", 0.6703, 0.1622, 0.5059], ["O", 0.4209, 0.933, 0.9323], ["Zr", 0.0449, 0.0544, 0.8767], ["Zr", 0.9384, 0.5844, 0.1691], ["O", 0.1195, 0.1249, 0.7121], ["Ti", 0.0236, 0.2967, 0.0344], ["O", 0.0079, 0.3316, 0.5512], ["O", 0.4953, 0.433, 0.0468], ["Zr", 0.103, 0.9974, 0.5717], ["Zr", 0.3443, 0.58, 0.4145], ["O", 0.299, 0.7514, 0.0636], ["O", 0.0146, 0.2586, 0.8703], ["O", 0.9021, 0.9777, 0.9763], ["Zr", 0.875, 0.6245, 0.8804], ["Ti", 0.87, 0.8344, 0.6606], ["O", 0.7832, 0.6696, 0.5984], ["O", 0.62, 0.3525, 0.3424], ["Ti", 0.4189, 0.6236, 0.1268], ["O", 0.624, 0.093, 0.85], ["O", 0.4091, 0.195, 0.9175], ["Ti", 0.1163, 0.306, 0.7168], ["Ti", 0.2306, 0.4105, 0.209], ["O", 0.4595, 0.7024, 0.5036], ["Ti", 0.5052, 0.0703, 0.9695], ["Ti", 0.626, 0.1065, 0.6692], ["Ti", 0.3038, 0.8345, 0.9057], ["O", 0.0088, 0.5797, 0.9879], ["O", 0.8297, 0.7229, 0.0706], ["O", 0.2905, 0.5283, 0.0655], ["O", 0.0779, 0.4838, 0.695], ["Ti", 0.3475, 0.0493, 0.3908], ["O", 0.5245, 0.2681, 0.6484], ["O", 0.1588, 0.366, 0.0357], ["Zr", 0.374, 0.3929, 0.6668], ["O", 0.9106, 0.3945, 0.1264], ["O", 0.4505, 0.4321, 0.5006], ["O", 0.4182, 0.464, 0.8308], ["O", 0.183, 0.9489, 0.9091], ["Ti", 0.6202, 0.6427, 0.6041], ["O", 0.1123, 0.2858, 0.267], ["O", 0.5738, 0.7758, 0.6837], ["O", 0.2895, 0.5611, 0.6126], ["O", 0.9561, 0.0858, 0.5192], ["O", 0.1141, 0.5565, 0.1914], ["O", 0.1933, 0.6807, 0.3953], ["O", 0.7076, 0.5831, 0.942], ["Zr", 0.7576, 0.9614, 0.8745], ["O", 0.9496, 0.9985, 0.2205], ["O", 0.3133, 0.7993, 0.736], ["O", 0.6872, 0.3164, 0.1324], ["O", 0.9747, 0.9435, 0.738], ["O", 0.1125, 0.8014, 0.5863], ["O", 0.7459, 0.9673, 0.682]]}, "run_times": ["r²SCAN and HSE06 on the channel's crystal in our DFT code (8 atoms): 279 s on 16 vCPUs (AMD EPYC).", "melt, quench and vibrations of the glass with PET-MAD, 6 runs (105 atoms): 2,243 to 2,755 s each on 4 vCPUs (AMD EPYC).", "r²SCAN relaxation of the glass in our DFT code, 6 runs (105 atoms): 144 to 437 s each on 16 vCPUs (AMD EPYC, Intel Xeon).", "levels of the glass in our DFT code, once with HSE06 and twice with dielectric-dependent PBE0, 6 runs (105 atoms): 324 to 544 s each on 16 vCPUs (AMD EPYC, Intel Xeon).", "melt and quench of the insulator on the channel with PET-MAD, 10 runs (241 atoms): 635 to 1,289 s each on 16 vCPUs (AMD EPYC, Intel Xeon).", "r²SCAN relaxation of the stack in our DFT code, 10 runs (241 atoms): 327 to 1,327 s each on 16 vCPUs (AMD EPYC, Intel Xeon)."]}